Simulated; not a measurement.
{"formula": "BaPdH4", "space_group": "Cmcm", "property": "optical response and colour of a metal", "method": {"name": "r²SCAN", "program": "dft", "known_error": "In our tests on 21 metals, its reflectance near 633 nm missed the measured one by 4 percentage points in the median, but by 19 to 28 in copper, TiN and AuAl₂, and in an earlier test by 38 in VN."}, "notes": ["The spectrum is that of independent particles, without local fields or spin–orbit coupling. The free electrons' damping isn't calculated, but taken as 0.1 eV. The transitions between bands are smeared by 0.1 eV, and their lifetimes, which would smooth peaks and dips, are left out.", "A reflectance is a flat surface's at normal incidence, and the colour is that of its mirror reflection in daylight. They and ε are means over polarisations. The film is free-standing and has that mean ε, and the sunlight is AM1.5G. The sphere is far smaller than the wavelength, and a value for a range is a mean over photon energy. The dip is the lowest clear local minimum from 390 to 750 nm, and its place is only rough.", "The lowest plasmon is taken as the first energy at which ε₁ rises through zero with an ε₂ under 2, or under 5 if that zero is sharp. The strongest peak of energy loss can lie far higher."], "values": {"unscreened_plasma_energy_of_free_electrons_eV": 3.6, "least_unscreened_plasma_energy_over_polarisations_eV": 2.09, "polarisation_of_plasmon_and_onset": "along a", "lowest_plasmon_eV": 2.81, "interband_onset_eV": null, "width_of_clear_window_above_plasmon_eV": 0.37, "reflectance_percent": {"450 nm": 19, "550 nm": 35, "633 nm": 42, "650 nm": 43}, "permittivity_at_633_nm": {"ε1": -1.6, "ε2": 3.2}, "dip_in_reflectance": {"wavelength_nm": 420, "reflectance_percent": 13}, "interband_ε2": {"0.5 eV": 16, "0.75 eV": 12, "1 eV": 11, "1.25 eV": 9.7, "1.5 eV": 6.9, "2 eV": 2.8, "3 eV": 1.6, "5 eV": 2.5}, "plasmonic_quality_−ε1/ε2_at_633_nm": 0.51, "colour_CIELAB": {"L*": 66, "a*": -1, "b*": 23, "C*": 23}, "sunlight_absorbed_by_an_opaque_piece_percent": 55, "daylight_through_a_10_nm_film_percent": 78, "width_of_hyperbolic_range_eV": 0.46, "absorption_of_a_small_sphere_in_water_um2_per_um3": {"400 to 700 nm": 30, "700 to 1350 nm": 13}, "mean_interband_ε2_from_800_to_2500_nm": 11}, "structure": {"cell": {"a": 3.989, "b": 13.252, "c": 5.598}, "sites": [["Ba", "4c", 0, 0.367, 0.25], ["Pd", "4c", 0, 0.0896, 0.25], ["H", "4a", 0, 0, 0], ["H", "4c", 0, 0.5854, 0.25], ["H", "8f", 0, 0.1807, 0.0367]], "relaxed_in": "r²SCAN", "starting_structure": "a calculated one, made by putting other elements into a structure from the Materials Project or the Crystallography Open Database and relaxing it with the learned potential PET-OMat"}, "ground_state": {"method": "r²SCAN", "program": "dft", "energy_above_hull_meV_per_atom": 44, "magnetic_order": "none"}, "notes_on_the_results": {"notes": ["The free electrons' plasma energy is 3.60 eV (4.9 along a, 2.1 along b and 3.2 along c). The plasmon is given for light polarised along a, where the crystal conducts best. With the transitions between bands, the lowest plasmon lies at 2.81 eV, where that polarisation's ε₁ rises through zero and ε₂, with the free electrons' part, is 0.59. By axis, the lowest plasmons are: 2.81 eV along a, none under 8 eV (a zero at 0.84 eV is too damped) along b and none under 8 eV (a zero at 1.02 eV is too damped) along c.", "Up to 8 eV, the mean ε₂ of the transitions between bands has a local peak of 5.5 at 3.8 eV. For light polarised along a, the ε₂ of the transitions between bands is already over 1 at 0.3 eV, the lowest energy that is looked at, so no onset is given. But it falls under 1 higher up. Counting only energies below 5 eV, it stays there longest from 2.33 eV, and that stretch ends at 3.18 eV. It stays under 1 from the plasmon up to 3.18 eV, which is a clear window of 0.37 eV.", "At 633 nm, by axis, ε is −6.2 + 2.2i along a, 0.84 + 4.5i along b and 0.51 + 2.8i along c. Depending on the polarisation, it reflects 80% along a, 26% along b and 19% along c, a contrast of 60 points by the unrounded values.", "Between 0.5 and 5 eV, a small sphere of it in water absorbs with its most prominent peak at 2.28 eV, where its cross-section for each volume is 73 μm² per μm³ and ε is −3.3 + 1.3i for the polarisation that absorbs most. The sphere's plasmon needs ε₁ near −3.5 and a small ε₂.", "From 2.23 eV to 2.69 eV the crystal is hyperbolic: ε₁ is negative for one polarisation and positive for another, and in both larger in size than ε₂. The loss matters least at 2.47 eV, where ε is −2.0 + 0.94i along a, 1.4 + 2.7i along b and 3.0 + 1.4i along c. Its lower end is set by the positive ε₁, and just beyond it ε is 1.9 + 1.9i along c. Its upper end is set by the negative ε₁, and just beyond it ε is −0.65 + 0.67i along a."]}, "run_times": {"this_property": ["r²SCAN single point with independent-particle optics (12 atoms, 384 k-points, 101 bands, k·p interpolation between the k-points): 83 s on 4 vCPUs (Intel Xeon)."]}}